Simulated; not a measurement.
{"formula": "Sr3ZnCoO6", "space_group": "C2/c", "property": "altermagnetism and spin splitting", "method": {"name": "r²SCAN+U (U = 2.3 eV on Co)", "program": "dft", "known_error": "Its classing of a given order agreed with a second analysis for all 137 antiferromagnets in our tests, and r²SCAN overstated the largest splitting by 40% in the one metal that we set against photoemission (Yang et al., arXiv:2405.12575)."}, "notes": ["These values belong to the calculated collinear order, which may well not be the real one, and another order would have others.", "A mean splitting is over a k-mesh with points where symmetry allows no splitting, which in our tests made it typically 5% too low, and can hide most of a small one.", "The search can miss an order that alternates from cell to cell, which would be no altermagnet. In our tests on 166 altermagnets that such a search had put below all other sorts of order, a missed one cut that lead by over 25% in a quarter of them, and lay below the altermagnet in two.", "The remaining notes are on the crystal's structure and ground state.", "The crystal's structure is within 0.1 Å of space group R-3c.", "In our tests on oxides, the gap in r²SCAN with a U missed measured ones by 0.5 eV on average, and was about as often too wide as too narrow.", "r²SCAN+U can choose the wrong magnetic order, or give one to a crystal that really has none.", "With a U, an order of the d orbitals can distort a crystal far more than it really does."], "caution": "The crystal's structure or ground state is in some doubt; see the notes after the results.", "values": {"is_altermagnet": true, "largest_spin_moment_within_a_sphere_μB": 1.01, "wave_type": "d", "mean_splitting_in_the_top_1_eV_of_filled_states_eV": 0.017, "mean_splitting_in_the_bottom_1_eV_of_empty_states_eV": 0.02, "largest_splitting_in_those_filled_states_eV": 0.104, "is_clearly_below_other_sorts_of_order": false, "best_other_order_less_best_altermagnet_meV_per_magnetic_atom": 0.0}, "structure": {"cell": {"a": 9.019, "b": 9.495, "c": 6.632, "beta": 93.65}, "sites": [["Sr", "4e", 0, 0.1143, 0.25], ["Sr", "8f", 0.1827, 0.4318, 0.3858], ["Zn", "4e", 0, 0.7476, 0.25], ["Co", "4c", 0.25, 0.25, 0], ["O", "8f", 0.0702, 0.3442, 0.0441], ["O", "8f", 0.1321, 0.0929, 0.9143], ["O", "8f", 0.2231, 0.3151, 0.7237]], "relaxed_in": "r²SCAN+U (U = 2.3 eV on Co)", "starting_structure": "a measured one from the Crystallography Open Database"}, "ground_state": {"method": "r²SCAN+U", "program": "dft", "energy_above_hull_meV_per_atom": 0, "magnetic_order": "antiferromagnetic", "kind_of_order_is_decided_in_this_method": false}, "notes_on_the_results": {"notes": ["In the calculated order, spins are opposed in all of the Co–Co pairs at 5.42 Å and in all at 5.77 Å. The real crystal's pattern can be another.", "It is an altermagnet, of d-wave type. No translation or inversion takes one spin's atoms to the other's, but a twofold rotation does. So the two spins' bands are split, with a sign that changes across two surfaces through Γ. Of the orders that were searched, the best that isn't an altermagnet lies within 0.5 meV per Co of it, which is too close to rank. That compares the best order of each sort on the structure and k-points of the search's rougher runs, and so leaves out what each gains by relaxing. Some planes of its magnetic atoms lie 4.8 Å apart, and with the spins reversed in every other period across those it would be no altermagnet. With no atom moved, that order lies within 0.5 meV per Co of it, which is too close to rank. The energy that is given for the best other order counts that one too.", "The splittings leave out spin–orbit coupling, and are between each band and the same band of the other spin at its k-point. The largest splitting found in the top 1 eV of the filled states is 0.10 eV, between −0.80 and −0.70 eV from the valence top, at a point near k = (0.3, 0.5, 0.37). Bands are paired in order of energy, which understates a splitting where they cross. Here k is in the reciprocal axes of the conventional cell.", "Its class and wave type belong to the distorted crystal, and can be others in space group R-3c, with which the relaxation began.", "The remaining notes are on the crystal's structure and ground state.", "The crystal's relaxation began in space group R-3c with 22 atoms in the primitive cell, and didn't keep that symmetry.", "One compound that might be among its lowest competing phases, Sr₅Co₄O₁₂ (from the Materials Project, space group P-3c1, with 126 atoms in its primitive cell), went uncalculated, so the energy above the hull may be too low.", "The magnetic order is undecided, since the lowest states are too close to rank with confidence."]}, "run_times": {"this_property": ["r²SCAN+U single point, 2 runs (spin-polarised): 39 s (22 atoms, 48 k-points) and 75 s (44 atoms, 24 k-points) on 16 vCPUs (AMD EPYC)."]}}